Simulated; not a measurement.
{"formula": "AgMnO2", "space_group": "Cmcm", "property": "magnetic ground state among collinear orders", "method": {"name": "r²SCAN+U (U = 1.7 eV on Mn)", "program": "dft", "known_error": "On oxides and halides with a U in our tests, it told rightly whether a magnet has a net moment or is an antiferromagnet in 158 of 184, missed measured ordered moments by 0.3 μB on average, and gave an order to 10 of 11 that really have none. Its competing phases and elements may have used any of our builds. Put on one zero, their energies agreed within 0.13 meV per atom in nine of ten, but about one magnetic run in fifty ended in another state."}, "notes": ["The moments are spins alone, and a site's is that within a sphere whose radius is about 0.4 of its atom's shortest bond.", "In our tests on oxides, the gap in r²SCAN with a U missed measured ones by 0.5 eV on average, and was about as often too wide as too narrow.", "With a U, an order of the d orbitals can distort a crystal far more than it really does."], "caution": "Some of these results are doubtful; see the notes after them.", "structure": {"cell": {"a": 2.901, "b": 5.603, "c": 12.427}, "sites": [["Ag", "4c", 0, 0.3718, 0.25], ["Mn", "4a", 0, 0, 0], ["O", "8f", 0, 0.3632, 0.0823]], "relaxed_in": "r²SCAN+U (U = 1.7 eV on Mn)", "starting_structure": "a calculated one from the Materials Project"}, "values": {"magnetic_order": "antiferromagnetic", "kind_of_order_is_decided_in_this_method": true, "net_moment_μB_per_formula_unit": 0.0, "site_moments_μB": {"Mn": [3.35, -3.35], "O": [0.04, -0.04]}, "list_of_orders_from_another_structure_or_filling": [{"order": "parallel spins", "energy_meV_per_magnetic_atom": 0}, {"order": "spins opposed in none of the Mn–Mn pairs at 3.07 Å, none at 6.14 Å and half at 6.17 Å", "energy_meV_per_magnetic_atom": 0.3}, {"order": "spins opposed in none of the Mn–Mn pairs at 3.07 Å, none at 6.14 Å and all at 6.17 Å", "energy_meV_per_magnetic_atom": 7.9}, {"order": "spins opposed in 1/3 of the Mn–Mn pairs at 3.07 Å, 2/3 at 6.14 Å and all at 6.17 Å", "energy_meV_per_magnetic_atom": 61}, {"order": "the ground state's order (spins opposed in 2/3 of the Mn–Mn pairs at 3.07 Å, 2/3 at 6.14 Å and none at 6.17 Å)", "energy_meV_per_magnetic_atom": 107}]}, "ground_state": {"method": "r²SCAN+U", "program": "dft", "energy_above_hull_meV_per_atom": 0}, "notes_on_the_results": {"notes": ["By their coarse meshes of k-points, the list's energies can be several meV off.", "The runs in the list of orders had another structure, spin state or filling of the orbitals than the ground state, so their energies don't measure the coupling of its spins.", "The crystal's relaxation began in space group P6_3/mmc with 8 atoms in the primitive cell, and didn't keep that symmetry.", "Spins are opposed in all of the Mn–Mn pairs at 2.90 Å and in half at 3.15 Å. The spins form (100) layers 1.5 Å apart, two up and two down. In the usual hexagonal axes of the undistorted crystal, they are (110) layers.", "This is the lowest state found from ten collinear starts. The list's distances and energies, per Mn, are from rougher runs with fewer k-points, on the structure to which parallel spins first relaxed. With the two compared states relaxed and with the full k-points, this state lies 28 meV per Mn below parallel spins. The list leaves out further states, from +63 up.", "This order ends lower than in the list, after a relaxation that strains the crystal by up to 5.6% and shifts atoms by up to 0.20 Å.", "Parallel spins gain 190 meV per Mn by a distortion that changes the crystal's symmetry, to which an opposed order led, and the comparison allows for that.", "The electrons with a U may settle in several states, and this is the lowest that a search found in this cell. The orbitals with a U have less symmetry than the starting structure, and the atoms were free to follow."]}}